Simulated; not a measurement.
{"formula": "Na2CoCl4", "space_group": "Pnma", "property": "effective masses", "method": {"name": "r²SCAN+U without spin–orbit coupling or phonons, as the bare bands' conductivity masses, averaged over each edge's carriers at 300 K", "program": "The DFT code and BoltzTraP2 26.3.1"}, "notes": ["A carrier's mass is the harmonic mean over directions.", "The distance to the next band is the least at one k-point, among the states within 0.1 eV of the edge.", "The moments are held in their order, which a real crystal may have lost at 300 K. Another order, even of nearly the same energy, can halve or double a heavy mass.", "Values are capped at 50 mₑ. A heavier mass is only rough, and the interpolation's noise can make it far too light.", "These masses can depend strongly on the U, and with the same U two codes differed by a quarter in one of our tests. Real carriers in such a crystal may hop as small polarons, which are left out.", "The remaining notes are on the crystal's structure and ground state.", "In our tests on five chlorides and bromides, the gap in r²SCAN with a U was up to 1.5 eV too narrow.", "r²SCAN+U can choose the wrong magnetic order, or give one to a crystal that really has none."], "caution": "Some of these results are doubtful; see the notes after them.", "structure": {"cell": {"a": 13.681, "b": 8.031, "c": 6.403}, "sites": [["Na", "4a", 0, 0, 0], ["Na", "4c", 0.2308, 0.25, 0.4912], ["Co", "4c", 0.4089, 0.25, 0.9102], ["Cl", "4c", 0.0631, 0.25, 0.7321], ["Cl", "4c", 0.4089, 0.25, 0.2646], ["Cl", "8d", 0.1658, 0.5247, 0.2598]], "relaxed_in": "r²SCAN+U (U = 2.3 eV on Co)", "starting_structure": "a calculated one from the Materials Project"}, "values": {"electron_mass_mₑ": 15, "electron_masses_by_direction_mₑ": {"along c": 5.3, "along b": "over 50", "along a": "over 50"}, "electron_density_of_states_mass_mₑ": 10, "effective_density_of_conduction_states_at_300_K_per_cm3": 7.9e+20, "conduction_bottom_at": "Γ", "distance_to_the_next_conduction_band_of_its_spin_eV": 0.0, "hole_mass_mₑ": 12, "hole_masses_by_direction_mₑ": {"along c": 4.5, "along b": 34, "along a": "over 50"}, "hole_density_of_states_mass_mₑ": 10, "effective_density_of_valence_states_at_300_K_per_cm3": 7.9e+20, "valence_top_at": "Γ", "distance_to_the_next_valence_band_of_its_spin_eV": 0.0}, "ground_state": {"method": "r²SCAN+U", "program": "dft", "energy_above_hull_meV_per_atom": 6, "magnetic_order": "antiferromagnetic", "kind_of_order_is_decided_in_this_method": false}, "notes_on_the_results": {"notes": ["Electrons, whose edge lies at Γ: 5.34 mₑ along c, 52 along b and 25000 along a, with a harmonic mean of 14.5. Their density-of-states mass, with all bands and valleys, is 9.98 mₑ. At the edge's own wavevector, the next band of its spin lies 0.04 eV higher. Among the states within 0.1 eV of the edge, that vertical distance falls to zero.", "Holes, whose edge lies at Γ: 4.48 mₑ along c, 34.2 along b and 250 along a, with a harmonic mean of 11.7. Their density-of-states mass, with all bands and valleys, is 10.0 mₑ. At the edge's own wavevector, the next band of its spin lies 0.03 eV lower. Among the states within 0.1 eV of the edge, that vertical distance falls to zero.", "The remaining notes are on the crystal's structure and ground state.", "The magnetic order is undecided, since the lowest states are too close to rank with confidence.", "The gap depends on the order: in r²SCAN+U and on the same k-points, another state, with a net moment of 3.0 μB per formula unit, has a gap that is 0.11 eV narrower."], "on_the_method": {"known_error": "We have no test on magnets or on bands as narrow as its electrons' and holes', whose masses depend strongly on the functional and the U, and whose real carriers often hop as small polarons."}}, "run_times": {"this_property": ["r²SCAN+U single point with band energies, 6 runs (28 atoms, 60 k-points, spin-polarised): from 71 s (bands at 24 k-points) to 3.5 min (bands at 160 k-points) on 16 vCPUs (AMD EPYC), summing to 16 min.", "BoltzTraP2, band interpolation and Boltzmann transport (28 atoms, 28 bands, 66 irreducible k-points): 6 s on 4 vCPUs (Intel Xeon).", "Together these used 4.3 vCPU-hours."]}}